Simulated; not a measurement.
{"formula": "Y5In2Si", "space_group": "Pbam", "property": "optical response and colour of a metal", "method": {"name": "r²SCAN", "program": "dft", "known_error": "In our tests on 21 metals, its reflectance near 633 nm missed the measured one by 4 percentage points in the median, but by 19 to 28 in copper, TiN and AuAl₂, and in an earlier test by 38 in VN."}, "notes": ["The spectrum is that of independent particles, without local fields or spin–orbit coupling. The free electrons' damping isn't calculated, but taken as 0.1 eV. The transitions between bands are smeared by 0.1 eV, and their lifetimes, which would smooth peaks and dips, are left out.", "A reflectance is a flat surface's at normal incidence, and the colour is that of its mirror reflection in daylight. They and ε are means over polarisations. The film is free-standing and has that mean ε, and the sunlight is AM1.5G. The sphere is far smaller than the wavelength, and a value for a range is a mean over photon energy.", "The lowest plasmon is taken as the first energy at which ε₁ rises through zero with an ε₂ under 2, or under 5 if that zero is sharp. The strongest peak of energy loss can lie far higher. Over 8 eV ε₁ often grazes zero, so the plasmon can be many eV wide, and another zero could have counted. Its energy hasn't been tested against measurement."], "structure": {"cell": {"a": 7.136, "b": 12.64, "c": 4.882}, "sites": [["Y", "2a", 0, 0, 0], ["Y", "4g", 0.1416, 0.2824, 0], ["Y", "4h", 0.17, 0.5855, 0.5], ["In", "4h", 0.0925, 0.838, 0.5], ["Si", "2c", 0, 0.5, 0]], "relaxed_in": "r²SCAN", "starting_structure": "a calculated one from the Alexandria database"}, "values": {"unscreened_plasma_energy_of_free_electrons_eV": 1.82, "least_unscreened_plasma_energy_over_polarisations_eV": 1.51, "polarisation_of_plasmon_and_onset": "along a", "lowest_plasmon_eV": 13.07, "interband_onset_eV": null, "reflectance_percent": {"450 nm": 42, "550 nm": 46, "633 nm": 52, "650 nm": 53}, "permittivity_at_633_nm": {"ε1": -2.1, "ε2": 15}, "interband_ε2": {"0.5 eV": 47, "0.75 eV": 41, "1 eV": 35, "1.25 eV": 30, "1.5 eV": 24, "2 eV": 15, "3 eV": 10, "5 eV": 6.4}, "plasmonic_quality_−ε1/ε2_at_633_nm": 0.14, "colour_CIELAB": {"L*": 74, "a*": 5, "b*": 5, "C*": 7}, "sunlight_absorbed_by_an_opaque_piece_percent": 47, "daylight_through_a_10_nm_film_percent": 35, "width_of_hyperbolic_range_eV": 0.0, "absorption_of_a_small_sphere_in_water_um2_per_um3": {"400 to 700 nm": 20, "700 to 1350 nm": 5.6}, "mean_interband_ε2_from_800_to_2500_nm": 35}, "ground_state": {"method": "r²SCAN", "program": "dft", "energy_above_hull_meV_per_atom": 59, "magnetic_order": "none"}, "notes_on_the_results": {"notes": ["The free electrons' plasma energy is 1.82 eV (2.0 along a, 1.5 along b and 1.9 along c). The plasmon is given for light polarised along a, where the crystal conducts best. That polarisation's ε₁ first rises through zero at 0.19 eV, but with an ε₂ of 82 that is too damped to count as a plasmon. The lowest zero that is sharp, or has little loss, is the plasmon at 13.07 eV.", "For light polarised along a, the ε₂ of the transitions between bands is already over 1 at 0.3 eV, the lowest energy that is looked at, so no onset is given. A clear window, in which it stays under 1 just above the plasmon, is looked for only where the plasmon lies under 5 eV.", "At 633 nm, depending on the polarisation, it reflects 51% along a, 54% along b and 52% along c, a contrast of 2 points by the unrounded values.", "The absorption of a small sphere of it in water has no strong, clear peak between 0.5 and 5 eV, but rises to 65 μm² per μm³ by 5 eV. The sphere's plasmon needs ε₁ near −3.5 and a small ε₂.", "From 2.30 eV to 4.44 eV, ε₁ is negative for one polarisation and positive for another, and that is the widest of several such stretches. But to count as hyperbolic it has to be larger in size than ε₂ in both, and no such range is 0.05 eV wide. Within that stretch it comes nearest at 2.96 eV, where ε is −3.5 + 11i along a, 2.8 + 10i along b and 2.7 + 10i along c."]}, "run_times": {"this_property": ["r²SCAN single point with independent-particle optics (16 atoms, 140 k-points, 70-point k-mesh for the optics, 257 bands, k·p interpolation between the k-points): 52 s on 16 vCPUs (Intel Xeon)."]}}